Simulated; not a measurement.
{"material": "amorphous Al₈₆Zr₁₄ oxide", "family": "amorphous high-κ oxides", "design": {"base": "Al", "second": "Zr", "second_percent": 14, "third": null, "third_percent": 0, "fourth": null, "fourth_percent": 0, "nitrogen": 0}, "nominal_atomic_percent": {"Al": 33.46, "O": 61.09, "Zr": 5.45}, "method": "One cell of this glass, which learned potentials quenched from the melt and DFT then relaxed. One cell's values scatter about the glass's. Springs kept the hot anions from pairing. So fast a quench leaves more disorder than a real glass has, and the composition may really crystallise or unmix. VASP then calculated the cells in r²SCAN+rVV10 at one k-point, without spin. A cell counts as relaxed if no force is over 0.15 eV/Å. A learned potential proposes how the ions follow a strain or a field, and directions in which it slides are pinned. That can leave one cell's modulus a fifth too high. The moduli are Voigt's averages, an upper bound. Neighbours are counted within 1.32 times the cation's usual distance to its three nearest anions, and their means are over the cations. The mean bond length averages each kind of bond's median. The formation energy is from the elements' crystals and molecules, whose runs had their own cutoff and k-meshes, with no correction. The electrons' responses are plain r²SCAN's. The spectrum is of independent electrons on a finer mesh, with the empty bands raised by HSE06's shift. Tauc's line is fitted where α is 30,000 to 200,000 per cm, and no gap is given where it ends well below the cells' lowest transitions. The index is at 633 nm, from ε∞ in a finite field, with that spectrum's dispersion.", "check_against_measurements": {"summary": "Against measurements on dense films and bulk glasses of oxides and oxynitrides, this method's mean error, and its root-mean-square error in a change, were: density 1% low and 5% (45 cases); Young's modulus 18% low and 21% (29 cases); index 1% high and 3% (34 cases); dielectric constant κ 3% low and 37% (76 cases); Tauc gap 13% low and 23% (31 cases, and 1 with no value). Over amorphous materials of all sorts, they were 1% high and 2% for 50 bond lengths, and 1% high and 13% for 53 coordination numbers. No formation energy or thermal conductivity was compared.", "properties": {"density": {"bar": "met", "least_change_taken_as_resolved": "12%"}, "Young's modulus": {"bar": "missed, with an error in a change of 21% (23% among films), against a bar of 11% and 64% for predicting no change", "least_change_taken_as_resolved": "26%"}, "refractive index": {"bar": "missed, with an error in a change of 4.1% among films, against a bar of 3.5% and 19% for predicting no change", "least_change_taken_as_resolved": "7%"}, "dielectric constant κ": {"bar": "missed, with an error in a change of 37% (45% among films), against a bar of 15% and 90% for predicting no change", "least_change_taken_as_resolved": "57%"}, "Tauc gap": {"bar": "missed, with an error in a change of 23%, against a bar of 9% and 39% for predicting no change", "least_change_taken_as_resolved": "26%"}, "mean bond length": {"bar": "missed, with an error in a change of 2.7% among films, against a bar of 2% and 22% for predicting no change", "least_change_taken_as_resolved": "4%"}, "mean coordination number": {"bar": "missed, with an error in a change of 13% (15% among films), against a bar of 10% and 69% for predicting no change", "least_change_taken_as_resolved": "17%"}}}, "atoms_in_the_cell": {"Al": 34, "O": 61, "Zr": 5}, "density_g_per_cm3": 3.658, "youngs_modulus_gpa": 159.725, "mean_coordination": 5.051, "mean_bond_length_angstrom": 1.881, "formation_energy_ev_per_atom": -3.298, "static_dielectric_constant": 10.921, "refractive_index": 1.772, "tauc_gap_ev": 5.448, "bulk_modulus_gpa": 124.508, "shear_modulus_gpa": 62.092, "electronic_dielectric_constant": 3.084, "hse06_gap_between_levels_at_gamma_ev": 5.445, "failures": [], "structure_from_the_learned_potential": {"cubic_cell_side_angstrom": 10.222, "positions_angstrom": {"Al": [[4.736, 7.394, 6.983], [3.99, 2.943, 2.742], [2.525, 5.251, 1.235], [7.725, 4.785, 9.073], [5.738, 5.741, 1.864], [1.288, 1.058, 6.888], [3.334, 7.456, 3.673], [1.491, 5.861, 9.104], [6.365, 3.207, 1.351], [0.791, 0.797, 9.844], [2.504, 8.757, 8.442], [8.854, 2.473, 0.549], [1.798, 3.381, 4.938], [8.794, 6.961, 2.846], [1.278, 2.293, 2.36], [1.027, 6.066, 3.788], [7.994, 9.761, 4.315], [2.496, 3.336, 8.022], [6.078, 9.301, 1.612], [2.795, 9.661, 1.204], [4.384, 4.479, 5.697], [7.336, 4.29, 6.286], [0.437, 7.874, 1.249], [8.825, 0.26, 7.58], [5.942, 1.856, 5.042], [4.572, 7.353, 10.103], [9.959, 3.462, 8.271], [1.312, 6.189, 6.482], [5.463, 10.061, 7.343], [9.227, 1.91, 4.809], [7.851, 8.045, 10.032], [8.316, 4.387, 3.331], [7.07, 0.687, 9.425], [4.207, 1.357, 10.044]], "O": [[1.93, 7.127, 7.957], [6.27, 8.354, 6.609], [4.888, 0.751, 5.942], [8.373, 3.586, 4.878], [4.695, 2.646, 0.946], [7.305, 6.03, 5.846], [7.383, 9.726, 0.497], [4.564, 10.09, 1.384], [6.124, 7.646, 0.692], [5.013, 1.649, 3.583], [2.661, 1.381, 2.908], [3.189, 8.406, 10.075], [1.967, 7.277, 4.994], [0.94, 9.404, 0.681], [4.935, 6.91, 2.968], [8.324, 7.934, 4.292], [8.535, 8.884, 8.562], [3.508, 4.592, 7.222], [8.889, 9.386, 6.122], [1.088, 2.338, 8.603], [8.576, 4.089, 7.486], [0.302, 7.702, 3.062], [2.688, 8.94, 2.872], [7.973, 6.55, 8.891], [9.179, 1.117, 9.224], [2.459, 6.12, 2.797], [7.123, 2.177, 0.096], [9.801, 1.511, 6.534], [5.294, 0.286, 9.112], [2.558, 0.872, 0.126], [1.192, 6.418, 0.511], [9.618, 0.175, 3.908], [2.163, 2.493, 6.4], [1.293, 10.039, 8.192], [2.569, 4.593, 9.634], [1.818, 10.188, 5.49], [5.858, 3.502, 5.636], [0.183, 1.831, 1.097], [7.532, 1.173, 4.822], [6.509, 4.775, 0.335], [4.691, 6.234, 5.623], [0.828, 4.87, 7.804], [4.392, 8.544, 4.711], [10.088, 7.187, 6.249], [4.813, 6.602, 8.555], [9.194, 3.952, 9.837], [8.056, 3.172, 2.097], [3.439, 3.713, 4.398], [3.973, 2.583, 8.705], [8.907, 7.543, 1.157], [0.514, 2.615, 3.963], [9.726, 5.419, 3.103], [7.286, 5.932, 2.933], [3.942, 8.917, 7.447], [6.592, 9.235, 3.293], [6.307, 4.419, 7.987], [2.342, 3.667, 1.985], [1.159, 4.968, 5.198], [7.113, 0.682, 7.617], [4.211, 5.818, 0.752], [5.459, 4.135, 2.643]], "Zr": [[6.192, 7.347, 4.479], [8.26, 7.492, 7.013], [3.643, 0.164, 4.257], [4.733, 4.47, 9.163], [0.388, 8.84, 4.889]]}}, "structure_relaxed_by_dft": {"cubic_cell_side_angstrom": 10.217, "positions_angstrom": {"Al": [[4.719, 7.408, 6.966], [3.992, 2.939, 2.741], [2.527, 5.245, 1.232], [7.721, 4.784, 9.077], [5.739, 5.741, 1.852], [1.283, 1.047, 6.877], [3.336, 7.445, 3.671], [1.494, 5.862, 9.096], [6.357, 3.202, 1.354], [0.788, 0.805, 9.84], [2.5, 8.759, 8.44], [8.846, 2.472, 0.557], [1.797, 3.374, 4.942], [8.792, 6.956, 2.838], [1.28, 2.29, 2.358], [1.028, 6.058, 3.787], [7.987, 9.763, 4.294], [2.501, 3.32, 8.029], [6.065, 9.3, 1.609], [2.785, 9.661, 1.201], [4.386, 4.473, 5.698], [7.338, 4.29, 6.289], [0.436, 7.871, 1.246], [8.821, 0.264, 7.566], [5.941, 1.857, 5.037], [4.567, 7.345, 10.092], [9.963, 3.477, 8.288], [1.301, 6.193, 6.476], [5.464, 10.066, 7.34], [9.225, 1.907, 4.802], [7.847, 8.043, 10.029], [8.309, 4.384, 3.334], [7.089, 0.687, 9.417], [4.218, 1.339, 10.055]], "O": [[1.928, 7.131, 7.947], [6.262, 8.359, 6.609], [4.887, 0.751, 5.932], [8.375, 3.584, 4.881], [4.693, 2.634, 0.957], [7.311, 6.027, 5.842], [7.375, 9.721, 0.505], [4.556, 10.097, 1.367], [6.116, 7.634, 0.699], [5.012, 1.646, 3.578], [2.656, 1.373, 2.908], [3.182, 8.4, 10.072], [1.963, 7.271, 4.987], [0.93, 9.407, 0.683], [4.933, 6.904, 2.963], [8.318, 7.937, 4.267], [8.521, 8.888, 8.559], [3.516, 4.576, 7.226], [8.87, 9.375, 6.115], [1.082, 2.341, 8.612], [8.573, 4.069, 7.492], [0.304, 7.694, 3.055], [2.706, 8.935, 2.862], [7.968, 6.551, 8.89], [9.169, 1.11, 9.222], [2.457, 6.119, 2.79], [7.12, 2.185, 0.088], [9.795, 1.5, 6.521], [5.306, 0.283, 9.104], [2.556, 0.873, 0.117], [1.194, 6.42, 0.508], [9.617, 0.18, 3.901], [2.155, 2.488, 6.406], [1.282, 10.032, 8.188], [2.565, 4.588, 9.632], [1.819, 10.171, 5.49], [5.863, 3.502, 5.635], [0.181, 1.833, 1.099], [7.529, 1.176, 4.806], [6.507, 4.774, 0.338], [4.696, 6.224, 5.626], [0.831, 4.872, 7.799], [4.385, 8.521, 4.729], [10.077, 7.185, 6.238], [4.801, 6.609, 8.539], [9.189, 3.958, 9.848], [8.048, 3.164, 2.104], [3.44, 3.699, 4.406], [3.977, 2.573, 8.714], [8.904, 7.538, 1.152], [0.516, 2.612, 3.963], [9.72, 5.412, 3.108], [7.285, 5.927, 2.923], [3.936, 8.93, 7.449], [6.568, 9.243, 3.293], [6.307, 4.419, 7.983], [2.346, 3.661, 1.984], [1.164, 4.964, 5.199], [7.112, 0.694, 7.604], [4.211, 5.811, 0.747], [5.455, 4.141, 2.642]], "Zr": [[6.187, 7.347, 4.471], [8.246, 7.493, 7.009], [3.649, 0.158, 4.25], [4.733, 4.462, 9.156], [0.383, 8.835, 4.882]]}}, "run_times": ["melt and quench on the learned potential PET-MAD-S 1.6 (with VASP's single points, to correct its pressure), 6 runs (100 to 103 atoms): 6,042 to 8,770 s each on 4 vCPUs (AMD EPYC).", "r²SCAN+rVV10 relaxation in VASP, 6 runs (100 to 103 atoms): 243 to 578 s each on 16 vCPUs (AMD EPYC).", "r²SCAN response to a field in VASP, 4 runs (100 to 103 atoms): 637 to 1,325 s each on 16 vCPUs (AMD EPYC, Intel Xeon).", "r²SCAN+rVV10 force constants in VASP, 4 runs (100 to 103 atoms): 499 to 830 s each on 16 vCPUs (AMD EPYC).", "r²SCAN+rVV10 elastic constants in VASP, 6 runs (100 to 103 atoms): 565 to 1,169 s each on 16 vCPUs (AMD EPYC).", "HSE06 levels in VASP, 4 runs (100 to 103 atoms): 94 to 162 s each on 16 vCPUs (AMD EPYC, Intel Xeon).", "r²SCAN optical spectrum in VASP, 4 runs (100 to 103 atoms): 427 to 541 s each on 16 vCPUs (AMD EPYC)."]}